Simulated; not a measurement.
{"formula": "MnFe2Ru", "space_group": "I4/mmm", "property": "magnetocrystalline anisotropy and orbital moments", "method": {"name": "r²SCAN with spin–orbit coupling, in the projected form, by second variation, summed by tetrahedra", "program": "dft", "known_error": "On 20 ferromagnetic metals in our tests, given their measured structures and orders, it had the measured easy direction for 16 and the anisotropy constant within a factor of two for 10, but another order can reverse its sign. r²SCAN has no unique form for spins that can tilt. On 60 random magnets with small cells, in the DFT code but with smearing, older PAW data and coarser k-meshes, the spin–orbit part in its multicollinear form, which we trust less, differed from the projected form's by a median of 21%, and had the other sign for 6. In the projected form, second variation came within 10% of self-consistent runs for 56 of the 58 of those that had both."}, "notes": ["In the calculated order, spins are parallel out to 2.60 Å, and opposed in all of the Fe–Mn pairs at 2.64 Å and in none of the Fe–Fe pairs at 3.68 Å. The real crystal's pattern can be another.", "The anisotropy field is 2K/M, the magnetic hardness is √(K/μ₀M²), and the bound on the energy product is for a coercivity as large as that field.", "The anisotropy is for 0 K, and includes the dipolar energy. We haven't tested the orbital moments against measurements.", "The remaining notes are on the crystal's structure and ground state.", "r²SCAN puts the magnetic metals Cr, Fe and Co too low in energy beside many of their compounds, so one that has been made can seem unstable, most of all where that element is among its competing phases.", "r²SCAN can give a metal moments that are too large, or that the real one lacks, and can choose the wrong order."], "structure": {"cell": {"a": 3.683, "c": 7.547}, "sites": [["Mn", "2a", 0, 0, 0], ["Fe", "4d", 0, 0.5, 0.25], ["Ru", "2b", 0, 0, 0.5]], "relaxed_in": "r²SCAN", "starting_structure": "a calculated one from the Alexandria database"}, "values": {"anisotropy_constant_MJ_per_m3": 2.82, "anisotropy_energy_meV_per_magnetic_atom": 0.3, "easy_axis": "c", "direction_is_clear_of_the_k_point_error": true, "anisotropy_field_T": 13, "magnetic_hardness_parameter": 3.32, "bound_on_the_energy_product_kJ_per_m3": 64, "spin_magnetisation_T": 0.57, "orbital_moments_μB": {"spins along c": {"Mn": 0.026, "Fe": 0.065, "Ru": 0.02}, "spins along a": {"Mn": 0.013, "Fe": 0.061, "Ru": 0.007}}}, "ground_state": {"method": "r²SCAN", "program": "dft", "energy_above_hull_meV_per_atom": 107, "magnetic_order": "ferrimagnetic"}, "notes_on_the_results": {"notes": ["Spin–orbit coupling is added to the collinear state by second variation. In r²SCAN the spin moments within atomic spheres are Mn −3.53, Fe 2.93, Ru 0.46 μB. The magnetic atoms are taken to be those of Mn and Fe.", "The easy axis is c. Spins at right angles to it, along a, cost 0.301 meV per magnetic atom more, so K = 2.82 MJ/m³, to within about 0.06 from the k-points and how they are summed.", "In meV per magnetic atom, the energy along a less that along c is made of +0.371 from spin–orbit coupling in second variation with smearing, +0.013 from removing the smearing and −0.082 from the dipolar fields between the atoms (without a sample's shape). Half the change in each element's spin–orbit energy is Mn +0.032, Fe +0.109, Ru +0.229. That splits what two elements cause together equally between them, and would add up to the first part if second order were exact.", "Orbital moments are means over a site's atoms, projected on orthogonalised (Löwdin) atomic orbitals, in second variation, and positive where parallel to the atom's spin.", "The dipolar part is summed over the spin density of the run without spin–orbit coupling. It leaves out each atom's field on itself, taking an atom to be all the points that lie nearest to it. With touching spheres as the atoms, it would be −0.081 meV per magnetic atom, in place of −0.082.", "In its projected form, r²SCAN sees the spin density only along the direction that is being tested, so a tilt of the spins away from that direction has no exchange field.", "The finest k-mesh has 6,912 points. The directions' energies are summed on it by tetrahedra, which have no smearing but converge more slowly with the k-mesh. The density, the spin and orbital moments and the elements' shares have a Gaussian smearing of 0.1 eV. The PAW data and the cutoff, of 561 eV, are the defaults of the DFT code."]}, "run_times": {"this_property": ["r²SCAN single point (4 atoms, 864 k-points, spin-polarised): 23 s on 4 vCPUs (Intel Xeon).", "NumPy and SciPy, dipolar sum over the spin density: 3 s on 4 vCPUs (Intel Xeon).", "r²SCAN single point with force-theorem magnetic anisotropy, continued from the converged state (4 atoms, 864 k-points, 6,912-point k-mesh for the non-self-consistent bands, spin-polarised): 3.0 min on 4 vCPUs (Intel Xeon).", "Together these used 14 vCPU-minutes."]}}